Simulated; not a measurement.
{"formula": "BiCoSbO6", "space_group": "P4_2nm", "property": "band gap", "method": {"name": "HSE06, without phonons or spin–orbit coupling", "program": "dft", "known_error": "In our tests on 44 magnetic insulators of 3d metals, HSE06 missed the measured gap, mostly an edge of absorption, by 0.7 eV on average, and was usually too wide."}, "notes": ["Those differ slightly, which adds to the error of any difference between the runs, and can by itself fail a check.", "Whether the gap is direct is judged in the zone of the magnetic cell, which is twice as large as the crystal's primitive cell and folds its bands.", "Spin–orbit coupling, which is left out, may narrow or close this gap.", "In our tests on 266 insulators with bismuth, it took 0.45 eV off the gap in the median, and up to 1.7.", "HSE06 can hold up moments and open a false gap in a compound that is really a metal, as many with one d electron or a mixed valence are.", "HSE06 with spin–orbit coupling isn't set up here for magnets.", "The remaining notes are on the crystal's structure and ground state.", "r²SCAN+U can choose the wrong magnetic order, or give one to a crystal that really has none."], "caution": "The crystal's structure or ground state is in some doubt; see the notes after the results.", "values": {"band_gap_eV": 0.49, "gap_type": "direct", "least_direct_gap_eV": 0.49, "band_gap_with_spin_orbit_eV": null, "sizes_of_the_largest_moments_within_atomic_spheres_μB": {"Co": 2.63}}, "structure": {"cell": {"a": 4.753, "c": 9.578}, "sites": [["Bi", "2a", 0, 0, 0], ["Co", "2a", 0, 0, 0.3316], ["Sb", "2a", 0, 0, 0.6655], ["O", "4c", 0.1871, 0.1871, 0.5051], ["O", "4c", 0.1942, 0.1942, 0.8245], ["O", "4c", 0.2027, 0.2027, 0.1675]], "relaxed_in": "r²SCAN+U (U = 2.3 eV on Co)", "starting_structure": "a calculated one from the Alexandria database"}, "ground_state": {"method": "r²SCAN+U", "program": "dft", "energy_above_hull_meV_per_atom": 55, "band_gap_eV": 0.0, "band_gap_with_spin_orbit_eV": 0.0, "magnetic_order": "antiferromagnetic"}, "notes_on_the_results": {"notes": ["The remaining notes are on the crystal's structure and ground state.", "The crystal comes out as a metal with its U, which suits insulators: a U favours moments, and an order of charges or orbitals that would open a gap can be missed."]}, "run_times": {"this_property": ["HSE06 single point with band energies, 2 runs (36 atoms, 32 k-points, spin-polarised): 2.7 min (bands at 5 k-points) and 3.3 min (bands at 2 k-points) on 32 vCPUs (AMD EPYC).", "PBEsol+U single point, 2 runs (36 atoms, 12 k-points, spin-polarised): 32 to 34 s each on 4 vCPUs (AMD EPYC).", "PBEsol+U search for the lowest filling of the orbitals (36 atoms, 12 k-points, spin-polarised, light settings): 4.3 min on 4 vCPUs (AMD EPYC).", "HSE06 single point with band energies (36 atoms, 32 k-points, bands at 2 k-points, spin-polarised): 8.0 min on 32 vCPUs (AMD EPYC).", "Together these used 7.8 vCPU-hours."]}}